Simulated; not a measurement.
{"formula": "Mg15Ag", "space_group": "P-6m2", "property": "plasma frequency and Fermi velocity", "method": {"name": "r²SCAN", "program": "The DFT code and BoltzTraP2 26.3.1", "known_error": "In our tests on 28 metals, its plasma frequencies missed the measured ones by 13% in the median and were mostly too high, most of all in the magnets Fe and FeSn, at 1.7 and 2.6 times the measured."}, "notes": ["BoltzTraP2 interpolated the bands from 2254 irreducible k-points. The sums over the Fermi surface are at 300 K, without spin–orbit coupling. The plasma frequency is Drude's, unscreened. All electrons are taken to have one mean free path λ, which isn't calculated. Correlations that make electrons heavier are left out."], "structure": {"cell": {"a": 6.301, "c": 10.164}, "sites": [["Mg", "1a", 0, 0, 0], ["Mg", "2h", "1/3", "2/3", 0.2465], ["Mg", "3j", 0.5013, 0.4987, 0], ["Mg", "3k", 0.498, 0.502, 0.5], ["Mg", "6n", 0.8355, 0.1645, 0.2564], ["Ag", "1b", 0, 0, 0.5]], "relaxed_in": "r²SCAN", "starting_structure": "a calculated one, made by putting other elements into a structure from the Materials Project or the Crystallography Open Database and relaxing it with the learned potential PET-OMat"}, "values": {"plasma_frequency_eV": 5.81, "rms_fermi_velocity_1e5_m_per_s": 9.01, "resistivity_times_mean_free_path_1e-16_ohm_m2": 14.2, "lowest_plasma_frequency_eV": 5.77, "highest_plasma_frequency_eV": 5.88, "resistivity_times_mean_free_path_along_best_axis_1e-16_ohm_m2": 13.7, "resistivity_times_mean_free_path_along_worst_axis_1e-16_ohm_m2": 14.5}, "ground_state": {"method": "r²SCAN", "program": "dft", "energy_above_hull_meV_per_atom": 17, "magnetic_order": "none"}, "notes_on_the_results": {"notes": ["The plasma frequency is 5.77 eV in the ab plane and 5.88 along c, with a root mean square of 5.81. On their own k-mesh, these sums have 0.35 states per eV and atom at the Fermi level.", "The resistivity times λ is 14.5 × 10⁻¹⁶ Ω m² in the ab plane and 13.7 along c, with a harmonic mean of 14.2."]}, "run_times": {"this_property": ["r²SCAN single point with band energies, 12 runs (16 atoms, 196 k-points): from 13 s (bands at 30 k-points) to 1.7 min (bands at 1,127 k-points) on 16 vCPUs (AMD EPYC), summing to 9.0 min.", "BoltzTraP2, band interpolation and Boltzmann transport, 6 runs (16 atoms): from 10 s (13 bands, 30 irreducible k-points) to 76 s (13 bands, 2,254 irreducible k-points) on 4 vCPUs (AMD EPYC), summing to 2.6 min.", "Together these used 2.6 vCPU-hours."]}}